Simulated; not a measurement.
{"material": "amorphous In₅₈Ge₂₃Mg₁₉ oxide", "nominal_atomic_percent": {"Ge": 9.13, "In": 23.02, "Mg": 7.54, "O": 60.32}, "how_its_cells_were_made": "The learned potential PET-MAD-S 1.6 cooled 6 melts of about 99 atoms (starting temperature 3500 to 3800 K) at 77 to 84 K/ps, with its pressure corrected to DFT's, to 45% of their starting temperature, and then to 300 K in a few ps. VASP, in r²SCAN+rVV10 without spin, then relaxed each glass's atoms and volume at 0 K. Springs kept the hot anions from pairing. So fast a quench leaves more disorder than a real glass has, and the composition may really crystallise or unmix.", "cell": "Number 4 of 6. One cell's values scatter about the glass's.", "atoms_in_the_cell": {"Ge": 9, "In": 24, "Mg": 8, "O": 62}, "structure": {"method": "A learned potential's quench, last relaxed in r²SCAN+rVV10 by our DFT code.", "cubic_cell_side_angstrom": 10.941, "positions_angstrom": {"Ge": [[2.0, 5.16, 4.22], [5.43, 9.0, 1.57], [9.69, 8.96, 7.52], [6.27, 6.56, 7.49], [2.92, 10.2, 3.47], [10.84, 1.1, 5.8], [10.45, 0.17, 1.24], [4.18, 3.05, 0.09], [5.14, 2.44, 6.56]], "In": [[6.49, 5.21, 4.81], [2.02, 2.34, 8.86], [1.0, 7.1, 7.04], [7.96, 4.32, 2.19], [9.38, 1.07, 8.9], [3.28, 10.47, 6.73], [1.74, 8.43, 1.17], [4.26, 5.57, 1.86], [6.47, 6.24, 10.64], [6.79, 3.35, 9.06], [1.18, 9.81, 9.2], [4.16, 0.0, 10.03], [9.81, 3.3, 10.81], [7.09, 1.12, 0.4], [10.52, 3.05, 3.23], [10.31, 4.01, 7.63], [3.31, 4.86, 7.01], [7.98, 0.44, 3.71], [5.23, 2.47, 3.2], [1.8, 5.43, 10.0], [9.68, 6.9, 10.38], [8.64, 8.14, 1.89], [7.04, 8.42, 4.86], [3.96, 8.13, 8.6]], "Mg": [[2.23, 2.17, 1.86], [6.75, 10.87, 7.29], [0.51, 5.7, 2.02], [10.5, 9.29, 4.16], [7.08, 9.3, 9.54], [3.96, 7.42, 4.97], [9.59, 6.33, 4.99], [2.43, 2.01, 5.0]], "O": [[10.51, 8.43, 6.06], [5.8, 3.11, 5.06], [4.13, 1.21, 5.83], [5.94, 4.51, 2.79], [10.69, 7.43, 1.25], [8.85, 3.2, 8.9], [5.7, 7.04, 4.14], [3.78, 9.42, 2.08], [9.48, 10.18, 2.39], [0.48, 2.56, 4.97], [6.98, 10.45, 5.29], [3.05, 1.01, 3.34], [10.64, 7.96, 8.74], [7.55, 6.8, 6.28], [9.97, 1.96, 7.04], [8.34, 8.45, 10.73], [2.9, 9.04, 10.29], [8.09, 6.13, 0.98], [1.51, 0.44, 5.91], [9.81, 0.06, 4.9], [0.42, 1.46, 1.98], [10.35, 5.78, 6.73], [2.42, 6.33, 5.76], [0.53, 10.05, 0.27], [3.28, 1.38, 0.32], [4.07, 3.07, 7.84], [1.35, 9.46, 3.07], [3.58, 9.42, 4.88], [4.93, 4.76, 10.87], [6.82, 9.15, 2.6], [2.19, 6.34, 0.89], [0.4, 5.93, 4.0], [3.18, 6.26, 3.42], [2.96, 3.9, 5.1], [10.07, 4.32, 1.62], [1.45, 4.04, 7.87], [1.54, 3.98, 2.8], [9.23, 0.99, 0.27], [6.31, 0.96, 2.35], [5.8, 10.02, 0.14], [8.59, 2.32, 3.09], [5.2, 7.34, 1.01], [3.89, 3.31, 1.85], [5.44, 2.1, 10.17], [2.18, 8.85, 7.55], [10.49, 10.47, 8.03], [7.48, 0.34, 9.32], [2.54, 0.41, 8.62], [0.18, 2.02, 9.75], [10.66, 5.16, 9.86], [6.57, 1.96, 7.41], [7.09, 5.4, 8.78], [2.59, 3.6, 10.43], [8.44, 4.98, 4.14], [8.0, 9.2, 7.69], [7.64, 3.24, 0.3], [2.77, 6.37, 8.49], [4.93, 7.62, 6.78], [5.46, 5.09, 6.76], [5.97, 7.6, 9.1], [8.96, 7.98, 3.94], [4.96, 10.17, 8.19]]}}, "density": {"method": "The volume that VASP's r²SCAN+rVV10 gave after the learned potential's quench.", "known_error": "It was 4% from the measured density (root mean square) in 45 oxide glasses and dense films.", "g_per_cm3": 5.83}, "thermal_conductivity": {"method": "Calculated by the harmonic theory of Allen and Feldman, in r²SCAN+rVV10 without spin, by our plane-wave PAW DFT code. That relaxed the cell's atoms again at its volume, to 0.003 eV/Å, and found its force constants by perturbation theory, at 500 eV and Γ. They were interpolated to 4×4×4 wavevectors, with the long-ranged forces of the Born charges. A mode's diffusivity sums its couplings to the others by the heat flux, and we gave that sum's delta function a Gaussian's standard deviation of 1.1 meV, which is four spacings of the lower half of the modes. The modes have Bose–Einstein statistics, and the structure is frozen at every temperature. Anharmonicity, the long free paths of sound waves, any electrons' heat and a film's interfaces are left out.", "known_error": "It usually reads low, and it failed its check on films. For about 55 bulk oxide glasses at room temperature, it gave a median 0.8 of the measured value, and 0.65 to 1.1 for eight in ten. About a quarter of those were measured as diffusivities, which we multiplied by our own heat capacities. For 19 oxide and nitride films the median was 0.8 too, but that range was 0.5 to 1.6, and it predicted the changes between one laboratory's films no better than assuming none. In–Zn and In–Ga–Zn oxides read 0.45 to 0.75, and no oxide of Hf or Zr could be checked. Other temperatures are nearly unchecked, and the cold values can be much lower still, as Si₃N₄'s was at 100 K.", "at_300_k_w_per_m_k": 0.717, "along_x_y_and_z_at_300_k_w_per_m_k": [0.683, 0.726, 0.741], "by_temperature_w_per_m_k": {"100 K": 0.387, "150 K": 0.521, "200 K": 0.612, "250 K": 0.674, "300 K": 0.717, "400 K": 0.768, "500 K": 0.795, "600 K": 0.811}}, "dielectric_response": {"method": "Perturbation theory in r²SCAN+rVV10 by our DFT code, on a shifted 2×2×2 mesh, with the ions' part from the harmonic modes at Γ. One soft mode can dominate that part in a cell.", "known_error": "These weren't themselves checked against measurements. In 356 oxide cells both constants were a median 2% above those of a method in VASP, whose static constant erred by about 25% against measured oxides. That one was 1.6 to 1.8 times too high for five of nine films with much La or Zr, and only 0.4 to 0.6 of the four highest measured constants, those of Nb₂O₅, SrTa₂O₆, LaLuO₃ and a bismuth borate.", "electronic_dielectric_constant": 3.91, "static_dielectric_constant": 13.1, "mean_born_charges_e": {"Ge": 3.45, "In": 3.2, "Mg": 2.15, "O": -2.01}}, "run_times": ["r²SCAN+rVV10 relaxation, perturbation theory with a field and Allen–Feldman sums in our DFT code (103 atoms): 704 s on 16 vCPUs (AMD EPYC)."]}